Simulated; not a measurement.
{"formula": "BaZrS3", "space_group": "Cc", "property": "relaxed structure and formation energy", "method": {"name": "r²SCAN+rVV10", "program": "dft"}, "notes": ["A learned potential took the relaxation's first steps, and DFT finished it. No distortion of lower symmetry was looked for, except any that an order of spins or orbitals brings, so the crystal may be unstable against one.", "The hull is built from a list of measured and predicted phases of these elements, in the same method. Most of those were relaxed by a learned potential and then loosely by DFT, which in a few left the potential's cell as it was.", "In our tests the cohesive energies of 22 transition metals missed by 0.4 eV per atom on average, and a compound carries its elements' errors in proportion.", "A label such as S1 counts that element's sites, in the structure's order.", "The formation energy is relative to bcc Ba, ω-Zr (lower in r²SCAN+rVV10 than its usual form) and orthorhombic S₈."], "caution": "Some of these results are doubtful; see the notes after them.", "structure": {"cell": {"a": 6.899, "b": 11.895, "c": 6.325, "beta": 100.16}, "sites": [["Ba", "4a", 0, 0.172, 0], ["Zr", "4a", 0.0069, 0.4921, 0.7363], ["S", "4a", 0.0054, 0.3299, 0.4853], ["S", "4a", 0.2498, 0.0826, 0.442], ["S", "4a", 0.2639, 0.4161, 0.045]], "relaxed_in": "r²SCAN+rVV10", "before_relaxation": {"source": "a calculated one from the Alexandria database", "space_group": "Cc", "cell": {"a": 7.084, "b": 12.002, "c": 6.38, "beta": 101.02}, "sites": [["Ba", "4a", 0, 0.1722, 0], ["Zr", "4a", 0.0212, 0.4863, 0.7157], ["S", "4a", 0.0232, 0.3292, 0.4665], ["S", "4a", 0.2681, 0.0804, 0.425], ["S", "4a", 0.2729, 0.4146, 0.0355]]}}, "values": {"formation_energy_eV_per_atom": -2.097, "energy_above_hull_meV_per_atom": 66, "cohesive_energy_eV_per_atom": 5.58, "band_gap_eV": 0.52, "gap_is_direct": false, "least_direct_gap_eV": 0.54, "density_g_per_cm3": 4.22, "volume_Å3_per_atom": 25.54, "magnetic_order": "none", "dimensions_of_bonding": 3, "is_polar": true, "nearest_neighbours_Å": {"Zr–S": 2.5, "Ba–S": 3.2}, "neighbours": {"Ba": "10 S at 3.20 to 3.76 Å [1 more S at 4.20 Å]", "Zr": "6 S at 2.50 to 2.64 Å and 2 Zr at 3.17 Å [ZrS₆ octahedron, angles 84 to 98°]", "S1": "2 Zr at 2.50 and 2.64 Å (76° apart) and 4 Ba at 3.40 to 3.76 Å", "S2": "2 Zr at 2.54 and 2.57 Å (77° apart) and 3 Ba (1 at 3.20, 1 at 3.38 and 1 at 3.54 Å)", "S3": "2 Zr at 2.56 Å (76° apart) and 3 Ba (1 at 3.22, 1 at 3.41 and 1 at 3.49 Å)"}, "lowest_mixture_of_other_formulas": [{"formula": "Ba3Zr2S7", "space_group": "P4_2/mnm", "share_of_atoms": 0.8, "formation_energy_eV_per_atom": -2.214, "structure_is_from": "the Materials Project"}, {"formula": "ZrS2", "space_group": "P-3m1", "share_of_atoms": 0.2, "formation_energy_eV_per_atom": -1.796, "structure_is_from": "the Materials Project"}], "energy_above_that_mixture_meV_per_atom": 33}, "measured": ["Measured on BaZrS3 (perovskite, Pnma): band gap 1.73 eV (direct, UV-Vis and photoluminescence).", "Measured on BaZrS3 (Pnma): band gap 1.92 eV (single crystal, 295 K, band-to-band photoluminescence).", "Measured on BaZrS3 (Pnma): band gap 1.88 eV (powder, diffuse reflectance).", "Measured on BaZrS3 (Pnma): band gap 1.78 eV (powder, diffuse reflectance)."], "notes_on_the_results": {"notes": ["With a gap as narrow as this crystal's, r²SCAN+rVV10 can put the wrong valley lowest, as it does in Ge.", "Through its 10 S, Ba shares faces with 2 Ba and 4 Zr, edges with 4 Ba and 2 Zr, and corners with 8 Ba and 4 Zr. Through its 6 S, Zr shares faces with 4 Ba and 2 Zr, edges with 2 Ba, and corners with 4 Ba.", "The crystal lies 66 meV per atom above another structure of this formula, one from the Materials Project in space group Pnma. That structure has a formation energy of −2.162 eV per atom and 24.9 Å³ per atom, and is listed with 20 atoms in its primitive cell. On its own mesh of k-points, that structure's gap is 1.3 eV in r²SCAN+rVV10. The Materials Project or the COD lists a sample in that space group.", "No moments survive from a start with parallel spins.", "The band gap is indirect, from a point near k = (0.02, 0, 0.22) to Γ. At their nearest, the two edges' k-points lie 0.23 Å⁻¹ apart. The least direct gap lies at Γ. Here k is in the reciprocal axes of the conventional cell.", "At its size, the gap in r²SCAN+rVV10 is typically 20 to 40% too narrow, by our tests, and can be under half the real one."], "on_the_method": {"known_error": "On compounds with a large volume per atom in our tests, it missed measured formation enthalpies by 0.06 eV per atom and volumes by 1.7% on average. Its competing phases and elements may have used any of our builds. Put on one zero, their energies agreed within 0.13 meV per atom in nine of ten, but about one magnetic run in fifty ended in another state."}}, "run_times": {"relaxation_and_ground_state": ["The learned potential PET-MAD, first guess at the structure, which DFT may not use (10 atoms): 14 s on 4 vCPUs (Intel Xeon).", "r²SCAN+rVV10 single point (10 atoms, 36 k-points, spin-polarised): 29 s on 4 vCPUs (Intel Xeon).", "r²SCAN+rVV10 single point, 2 runs (10 atoms): 11 s (160 k-points) and 14 s (192 k-points) on 16 vCPUs (Intel Xeon).", "r²SCAN+rVV10 relaxation (10 atoms, 80 k-points, 10 steps): 21 s on 16 vCPUs (Intel Xeon).", "r²SCAN+rVV10 single point with band energies (10 atoms, 96 k-points, bands at 157 k-points): 21 s on 16 vCPUs (Intel Xeon).", "r²SCAN+rVV10 single point with band energies (10 atoms, 96 k-points, bands at 15 k-points): 25 s on 4 vCPUs (Intel Xeon).", "Together these used 22 vCPU-minutes."]}}